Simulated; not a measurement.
{"formula": "C22H8F14N2O4", "space_group": "P-1", "property": "band gap", "method": {"name": "HSE06, without phonons or spin–orbit coupling, but for the values that name the coupling", "program": "dft", "known_error": ""}, "notes": ["Coordinates of k are in the reciprocal axes of the conventional cell."], "caution": "The crystal's structure or ground state is in some doubt; see the notes after the results.", "values": {"band_gap_eV": 2.76, "gap_type": "indirect", "valence_top_at": "zone-boundary point k = (0.5, 0, 0)", "conduction_bottom_at": "Γ", "least_direct_gap_eV": 2.95, "least_direct_gap_at": "zone-boundary point k = (0, 0, 0.5)", "band_gap_with_spin_orbit_eV": 2.76}, "structure": {"cell": {"a": 4.846, "b": 10.01, "c": 11.285, "alpha": 67.96, "beta": 81.28, "gamma": 92.61}, "sites": [["C", "2i", -0.0098, 0.4265, 0.3078], ["C", "2i", 0.0863, 0.6757, 0.1192], ["C", "2i", 0.1105, 0.1876, 0.3212], ["C", "2i", 0.2084, 0.5381, 0.2006], ["C", "2i", 0.2538, 0.2914, 0.475], ["C", "2i", 0.3002, 0.7985, 0.0148], ["C", "2i", 0.2764, 0.0659, 0.374], ["C", "2i", 0.2896, 0.9598, 0.3233], ["C", "2i", 0.4118, 0.1661, 0.5277], ["C", "2i", 0.4215, 0.059, 0.4749], ["C", "2i", 0.4461, 0.8436, 0.3723], ["H", "2i", 0.0913, 0.5292, 0.621], ["H", "2i", 0.1762, 0.603, 0.7356], ["H", "2i", 0.1769, 0.9684, 0.2452], ["H", "2i", 0.4563, 0.7594, 0.334], ["O", "2i", 0.0343, 0.8057, 0.7593], ["O", "2i", 0.2338, 0.3855, 0.5182], ["N", "2i", 0.1265, 0.2977, 0.3694], ["F", "2i", 0.0445, 0.2668, 0.7993], ["F", "2i", 0.1023, 0.3632, 0.9413], ["F", "2i", 0.1613, 0.9077, 0.9525], ["F", "2i", 0.3327, 0.4794, 0.1187], ["F", "2i", 0.4156, 0.5789, 0.2536], ["F", "2i", 0.4428, 0.753, 0.9298], ["F", "2i", 0.4821, 0.848, 0.0711]], "relaxed_in": "r²SCAN+rVV10", "starting_structure": "a measured one from the Crystallography Open Database"}, "ground_state": {"method": "r²SCAN+rVV10", "program": "dft", "energy_above_hull_meV_per_atom": 204, "band_gap_eV": 2.16, "magnetic_order": "none"}, "notes_on_the_results": {"notes": ["Spin–orbit coupling doesn't change the gap in r²SCAN on this structure, and so is taken not to change HSE06's.", "The remaining notes are on the crystal's structure and ground state.", "Its volume ends 9% smaller and its cell's a ends 7% shorter than in the measured structure from which it began. The calculation leaves out thermal and zero-point expansion."]}, "run_times": {"this_property": ["HSE06 single point with band energies (50 atoms, 20 k-points, bands at 6 k-points): 19 s on 32 vCPUs (AMD EPYC).", "r²SCAN single point, 2 runs (50 atoms): 6 s (20 k-points) and 18 s (84 k-points) on 16 vCPUs (AMD EPYC).", "r²SCAN single point with band energies, 2 runs (50 atoms, 20 k-points): 9 s (bands at 31 k-points) and 16 s (bands at 69 k-points) on 16 vCPUs (AMD EPYC).", "r²SCAN+SOC single point with band energies (50 atoms, 20 k-points, with a search for the band edges over many further k-points): 33 s on 16 vCPUs (AMD EPYC).", "Together these used 32 vCPU-minutes.", "Of these, the runs added for a study of the band edges with spin–orbit coupling (methods run: r²SCAN, r²SCAN+SOC) used 22 vCPU-minutes.", "A calculation may also rest on runs that weren't added for it."]}}